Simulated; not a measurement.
{"series": "Core levels after adsorption of BuSH on amorphous SiO₂", "what_changes": "how the surface is ended", "about": "These values are gathered from the members' own records, and the series may have further members that aren't given here. A pair of members is compared in the methods that have both. The methods disagree on it if two put it in opposite orders, each by more than any stated margin, and it's otherwise too close to tell if one is within that margin. Signs are counted likewise. A percentage is null where the mean size is within the margin. Agreement between methods doesn't show that they're right.", "quantities": [{"quantity": "S 2p3/2 binding energy from the clean face's vacuum level, in eV", "methods_and_checks": ["Plane-wave PAW DFT in VASP 6.6.1, as the difference of total energies with and without a core hole, corrected on a surface for the hole's periodic images. Each functional takes the same structure, which r²SCAN+rVV10 in our DFT code relaxed, mostly from a learned potential's proposal. Each element's binding energies are tied to one measured line, so the functionals' agreement on their size shows little, and it's their changes between members that test them. The runs have a frozen core, and on our test molecules r²SCAN's 2p shifts of Al, Si, P and S were on average 6 to 7% larger than all-electron PySCF's, by up to 0.6 eV, and some metals' were off by as large a share or more. A small shift whose initial- and final-state parts nearly cancel can be off by a larger one. A member with unlike atoms of an element gives the sort that its note names. Unless the quantity names an element, that atom can be of another element from one member to the next, as the one that binds comes first. Outside metals each face has its own zero, its vacuum level, so a change of binding energy between faces includes that of their potentials, and spectra wouldn't show it as it stands. Members can differ in their site and coverage, and their own records have the known errors."], "members": [{"member": "amorphous SiO₂ with 4.1 OH per nm²", "note": "2p3/2 of S in BuSH (which has no bond to the surface), bonded to H and C; its sort is unchecked against measurements", "r²SCAN": 169.57, "HSE06": 169.59, "PBEsol": 169.58}, {"member": "dried amorphous SiO₂, with strained, exposed Si and 1.4 free OH per nm²", "note": "2p3/2 of S in BuSH, bonded to H and C, and to Si of the surface; its sort is unchecked against measurements", "r²SCAN": 170.81, "HSE06": 170.88, "PBEsol": 170.75}], "agreement": {"margin": 0.1, "all methods": {"on_each_member's_sign": {"agree": 2, "disagree": 0}, "on_each_pair's_order": {"agree": 1, "disagree": 0}}, "HSE06 against r²SCAN": {"on_each_member's_sign": {"agree": 2, "disagree": 0}, "on_each_pair's_order": {"agree": 1, "disagree": 0}, "mean_difference": 0.045, "mean_absolute_difference_as_percent_of_the_mean_size": 0.0, "mean_absolute_difference_in_changes_between_members_as_percent_of_their_mean_size": 4.0}, "PBEsol against r²SCAN": {"on_each_member's_sign": {"agree": 2, "disagree": 0}, "on_each_pair's_order": {"agree": 1, "disagree": 0}, "mean_difference": -0.025, "mean_absolute_difference_as_percent_of_the_mean_size": 0.0, "mean_absolute_difference_in_changes_between_members_as_percent_of_their_mean_size": 5.6}}}, {"quantity": "shift from free BuSH's S bonded to H and C, in eV", "methods_and_checks": ["Plane-wave PAW DFT in VASP 6.6.1, as the difference of total energies with and without a core hole, corrected on a surface for the hole's periodic images. Each functional takes the same structure, which r²SCAN+rVV10 in our DFT code relaxed, mostly from a learned potential's proposal. Each element's binding energies are tied to one measured line, so the functionals' agreement on their size shows little, and it's their changes between members that test them. The runs have a frozen core, and on our test molecules r²SCAN's 2p shifts of Al, Si, P and S were on average 6 to 7% larger than all-electron PySCF's, by up to 0.6 eV, and some metals' were off by as large a share or more. A small shift whose initial- and final-state parts nearly cancel can be off by a larger one. A member with unlike atoms of an element gives the sort that its note names. Unless the quantity names an element, that atom can be of another element from one member to the next, as the one that binds comes first. Outside metals each face has its own zero, its vacuum level, so a change of binding energy between faces includes that of their potentials, and spectra wouldn't show it as it stands. Members can differ in their site and coverage, and their own records have the known errors."], "members": [{"member": "amorphous SiO₂ with 4.1 OH per nm²", "note": "2p3/2 of S in BuSH (which has no bond to the surface), bonded to H and C; counted from free BuSH's S bonded to H and C; its sort is unchecked against measurements", "r²SCAN": 0.52, "HSE06": 0.53, "PBEsol": 0.5}, {"member": "dried amorphous SiO₂, with strained, exposed Si and 1.4 free OH per nm²", "note": "2p3/2 of S in BuSH, bonded to H and C, and to Si of the surface; counted from free BuSH's S bonded to H and C; its sort is unchecked against measurements", "r²SCAN": 1.76, "HSE06": 1.81, "PBEsol": 1.66}], "agreement": {"margin": 0.1, "all methods": {"on_each_member's_sign": {"agree": 2, "disagree": 0}, "on_each_pair's_order": {"agree": 1, "disagree": 0}}, "HSE06 against r²SCAN": {"on_each_member's_sign": {"agree": 2, "disagree": 0}, "on_each_pair's_order": {"agree": 1, "disagree": 0}, "mean_difference": 0.03, "mean_absolute_difference_as_percent_of_the_mean_size": 2.6, "mean_absolute_difference_in_changes_between_members_as_percent_of_their_mean_size": 3.2}, "PBEsol against r²SCAN": {"on_each_member's_sign": {"agree": 2, "disagree": 0}, "on_each_pair's_order": {"agree": 1, "disagree": 0}, "mean_difference": -0.06, "mean_absolute_difference_as_percent_of_the_mean_size": 5.3, "mean_absolute_difference_in_changes_between_members_as_percent_of_their_mean_size": 6.5}}}, {"quantity": "C 1s binding energy from the clean face's vacuum level, in eV", "methods_and_checks": ["Plane-wave PAW DFT in VASP 6.6.1, as the difference of total energies with and without a core hole, corrected on a surface for the hole's periodic images. Each functional takes the same structure, which r²SCAN+rVV10 in our DFT code relaxed, mostly from a learned potential's proposal. Each element's binding energies are tied to one measured line, so the functionals' agreement on their size shows little, and it's their changes between members that test them. The runs have a frozen core, and on our test molecules r²SCAN's 2p shifts of Al, Si, P and S were on average 6 to 7% larger than all-electron PySCF's, by up to 0.6 eV, and some metals' were off by as large a share or more. A small shift whose initial- and final-state parts nearly cancel can be off by a larger one. A member with unlike atoms of an element gives the sort that its note names. Unless the quantity names an element, that atom can be of another element from one member to the next, as the one that binds comes first. Outside metals each face has its own zero, its vacuum level, so a change of binding energy between faces includes that of their potentials, and spectra wouldn't show it as it stands. Members can differ in their site and coverage, and their own records have the known errors."], "members": [{"member": "amorphous SiO₂ with 4.1 OH per nm²", "note": "1s of C in BuSH (which has no bond to the surface), bonded to 2 H, C and S; its sort is unchecked against measurements", "r²SCAN": 291.31, "HSE06": 291.33, "PBEsol": 291.29}, {"member": "dried amorphous SiO₂, with strained, exposed Si and 1.4 free OH per nm²", "note": "1s of C in BuSH, bonded to 2 H, C and S; its sort is unchecked against measurements", "r²SCAN": 292.16, "HSE06": 292.23, "PBEsol": 292.11}], "agreement": {"margin": 0.1, "all methods": {"on_each_member's_sign": {"agree": 2, "disagree": 0}, "on_each_pair's_order": {"agree": 1, "disagree": 0}}, "HSE06 against r²SCAN": {"on_each_member's_sign": {"agree": 2, "disagree": 0}, "on_each_pair's_order": {"agree": 1, "disagree": 0}, "mean_difference": 0.045, "mean_absolute_difference_as_percent_of_the_mean_size": 0.0, "mean_absolute_difference_in_changes_between_members_as_percent_of_their_mean_size": 5.9}, "PBEsol against r²SCAN": {"on_each_member's_sign": {"agree": 2, "disagree": 0}, "on_each_pair's_order": {"agree": 1, "disagree": 0}, "mean_difference": -0.035, "mean_absolute_difference_as_percent_of_the_mean_size": 0.0, "mean_absolute_difference_in_changes_between_members_as_percent_of_their_mean_size": 3.5}}}, {"quantity": "shift from free BuSH's C bonded to 2 H, C and S, in eV", "methods_and_checks": ["Plane-wave PAW DFT in VASP 6.6.1, as the difference of total energies with and without a core hole, corrected on a surface for the hole's periodic images. Each functional takes the same structure, which r²SCAN+rVV10 in our DFT code relaxed, mostly from a learned potential's proposal. Each element's binding energies are tied to one measured line, so the functionals' agreement on their size shows little, and it's their changes between members that test them. The runs have a frozen core, and on our test molecules r²SCAN's 2p shifts of Al, Si, P and S were on average 6 to 7% larger than all-electron PySCF's, by up to 0.6 eV, and some metals' were off by as large a share or more. A small shift whose initial- and final-state parts nearly cancel can be off by a larger one. A member with unlike atoms of an element gives the sort that its note names. Unless the quantity names an element, that atom can be of another element from one member to the next, as the one that binds comes first. Outside metals each face has its own zero, its vacuum level, so a change of binding energy between faces includes that of their potentials, and spectra wouldn't show it as it stands. Members can differ in their site and coverage, and their own records have the known errors."], "members": [{"member": "amorphous SiO₂ with 4.1 OH per nm²", "note": "1s of C in BuSH (which has no bond to the surface), bonded to 2 H, C and S; counted from free BuSH's C bonded to 2 H, C and S; its sort is unchecked against measurements", "r²SCAN": 0.02, "HSE06": 0.03, "PBEsol": -0.04}, {"member": "dried amorphous SiO₂, with strained, exposed Si and 1.4 free OH per nm²", "note": "1s of C in BuSH, bonded to 2 H, C and S; counted from free BuSH's C bonded to 2 H, C and S; its sort is unchecked against measurements", "r²SCAN": 0.87, "HSE06": 0.92, "PBEsol": 0.78}], "agreement": {"margin": 0.1, "all methods": {"on_each_member's_sign": {"agree": 1, "disagree": 0, "too_close_to_tell": 1}, "on_each_pair's_order": {"agree": 1, "disagree": 0}}, "HSE06 against r²SCAN": {"on_each_member's_sign": {"agree": 1, "disagree": 0, "too_close_to_tell": 1}, "on_each_pair's_order": {"agree": 1, "disagree": 0}, "mean_difference": 0.03, "mean_absolute_difference_as_percent_of_the_mean_size": 6.7, "mean_absolute_difference_in_changes_between_members_as_percent_of_their_mean_size": 4.7}, "PBEsol against r²SCAN": {"on_each_member's_sign": {"agree": 1, "disagree": 0, "too_close_to_tell": 1}, "on_each_pair's_order": {"agree": 1, "disagree": 0}, "mean_difference": -0.075, "mean_absolute_difference_as_percent_of_the_mean_size": 16.9, "mean_absolute_difference_in_changes_between_members_as_percent_of_their_mean_size": 3.5}}}, {"quantity": "shift from free BuSH's C bonded to 3 H and C, in eV", "methods_and_checks": ["Plane-wave PAW DFT in VASP 6.6.1, as the difference of total energies with and without a core hole, corrected on a surface for the hole's periodic images. Each functional takes the same structure, which r²SCAN+rVV10 in our DFT code relaxed, mostly from a learned potential's proposal. Each element's binding energies are tied to one measured line, so the functionals' agreement on their size shows little, and it's their changes between members that test them. The runs have a frozen core, and on our test molecules r²SCAN's 2p shifts of Al, Si, P and S were on average 6 to 7% larger than all-electron PySCF's, by up to 0.6 eV, and some metals' were off by as large a share or more. A small shift whose initial- and final-state parts nearly cancel can be off by a larger one. A member with unlike atoms of an element gives the sort that its note names. Unless the quantity names an element, that atom can be of another element from one member to the next, as the one that binds comes first. Outside metals each face has its own zero, its vacuum level, so a change of binding energy between faces includes that of their potentials, and spectra wouldn't show it as it stands. Members can differ in their site and coverage, and their own records have the known errors."], "members": [{"member": "amorphous SiO₂ with 4.1 OH per nm²", "note": "1s of C in BuSH (which has no bond to the surface), bonded to 3 H and C; counted from free BuSH's C bonded to 3 H and C; its sort is unchecked against measurements", "r²SCAN": -1.12, "HSE06": -1.12, "PBEsol": -1.19}, {"member": "dried amorphous SiO₂, with strained, exposed Si and 1.4 free OH per nm²", "note": "1s of C in BuSH, bonded to 3 H and C; counted from free BuSH's C bonded to 3 H and C; its sort is unchecked against measurements", "r²SCAN": -0.37, "HSE06": -0.36, "PBEsol": -0.42}], "agreement": {"margin": 0.1, "all methods": {"on_each_member's_sign": {"agree": 2, "disagree": 0}, "on_each_pair's_order": {"agree": 1, "disagree": 0}}, "HSE06 against r²SCAN": {"on_each_member's_sign": {"agree": 2, "disagree": 0}, "on_each_pair's_order": {"agree": 1, "disagree": 0}, "mean_difference": 0.005, "mean_absolute_difference_as_percent_of_the_mean_size": 0.7, "mean_absolute_difference_in_changes_between_members_as_percent_of_their_mean_size": 1.3}, "PBEsol against r²SCAN": {"on_each_member's_sign": {"agree": 2, "disagree": 0}, "on_each_pair's_order": {"agree": 1, "disagree": 0}, "mean_difference": -0.06, "mean_absolute_difference_as_percent_of_the_mean_size": 8.1, "mean_absolute_difference_in_changes_between_members_as_percent_of_their_mean_size": 2.7}}}, {"quantity": "shift from free BuSH's C bonded to 2 H and 2 C, in eV", "methods_and_checks": ["Plane-wave PAW DFT in VASP 6.6.1, as the difference of total energies with and without a core hole, corrected on a surface for the hole's periodic images. Each functional takes the same structure, which r²SCAN+rVV10 in our DFT code relaxed, mostly from a learned potential's proposal. Each element's binding energies are tied to one measured line, so the functionals' agreement on their size shows little, and it's their changes between members that test them. The runs have a frozen core, and on our test molecules r²SCAN's 2p shifts of Al, Si, P and S were on average 6 to 7% larger than all-electron PySCF's, by up to 0.6 eV, and some metals' were off by as large a share or more. A small shift whose initial- and final-state parts nearly cancel can be off by a larger one. A member with unlike atoms of an element gives the sort that its note names. Unless the quantity names an element, that atom can be of another element from one member to the next, as the one that binds comes first. Outside metals each face has its own zero, its vacuum level, so a change of binding energy between faces includes that of their potentials, and spectra wouldn't show it as it stands. Members can differ in their site and coverage, and their own records have the known errors."], "members": [{"member": "amorphous SiO₂ with 4.1 OH per nm²", "note": "1s of C in BuSH (which has no bond to the surface), bonded to 2 H and 2 C; the mean of 1 at -0.83 and 1 at -0.29 in r²SCAN; counted from free BuSH's C bonded to 2 H and 2 C (the one at 290.70 eV in r²SCAN, 1.52 and 1.53 Å from its heavy neighbours) and free BuSH's C bonded to 2 H and 2 C (the one at 290.65 eV in r²SCAN, 1.52 and 1.53 Å from its heavy neighbours); its sort is unchecked against measurements", "r²SCAN": -0.56, "HSE06": -0.57, "PBEsol": -0.62}, {"member": "dried amorphous SiO₂, with strained, exposed Si and 1.4 free OH per nm²", "note": "1s of C in BuSH, bonded to 2 H and 2 C; the mean of 1 at 0.04 and 1 at 0.56 in r²SCAN; counted from free BuSH's C bonded to 2 H and 2 C (the one at 290.70 eV in r²SCAN, 1.52 and 1.53 Å from its heavy neighbours) and free BuSH's C bonded to 2 H and 2 C (the one at 290.65 eV in r²SCAN, 1.52 and 1.53 Å from its heavy neighbours); its sort is unchecked against measurements", "r²SCAN": 0.3, "HSE06": 0.31, "PBEsol": 0.23}], "agreement": {"margin": 0.1, "all methods": {"on_each_member's_sign": {"agree": 2, "disagree": 0}, "on_each_pair's_order": {"agree": 1, "disagree": 0}}, "HSE06 against r²SCAN": {"on_each_member's_sign": {"agree": 2, "disagree": 0}, "on_each_pair's_order": {"agree": 1, "disagree": 0}, "mean_difference": 0.0, "mean_absolute_difference_as_percent_of_the_mean_size": 2.3, "mean_absolute_difference_in_changes_between_members_as_percent_of_their_mean_size": 2.3}, "PBEsol against r²SCAN": {"on_each_member's_sign": {"agree": 2, "disagree": 0}, "on_each_pair's_order": {"agree": 1, "disagree": 0}, "mean_difference": -0.065, "mean_absolute_difference_as_percent_of_the_mean_size": 15.1, "mean_absolute_difference_in_changes_between_members_as_percent_of_their_mean_size": 1.2}}}]}